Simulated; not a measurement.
{"formula": "YMnFeSi2", "space_group": "I-4m2", "property": "magnetic ground state among collinear orders", "method": {"name": "r²SCAN", "program": "dft", "known_error": "On metals of V to Ni other than oxides and halides in our tests, it told rightly whether a magnet has a net moment or is an antiferromagnet in 82 of 96, made strong magnets' net moments 14% too large on average, and gave moments to 13 of 22 that have no magnetic order. Its competing phases and elements may have used any of our builds. Put on one zero, their energies agreed within 0.13 meV per atom in nine of ten, but about one magnetic run in fifty ended in another state."}, "notes": ["The moments are spins alone, and a site's is that within a sphere whose radius is about 0.4 of its atom's shortest bond.", "Plain r²SCAN's moments in the antiferromagnetic metals that we tested were about right where the measured ones are large, but 1 to 2 μB too high where those are about 2 μB or less. Plain r²SCAN also gives moments, small or large, to many metals that have no magnetic order."], "caution": "Some of these results are doubtful; see the notes after them.", "values": {"magnetic_order": "antiferromagnetic", "kind_of_order_is_decided_in_this_method": true, "net_moment_μB_per_formula_unit": 0.0, "site_moments_μB": {"Mn": [2.98, -2.98], "Fe": [2.34, -2.34], "Si": [0.04, -0.04, 0.02, -0.02]}, "list_of_orders": [{"order": "the ground state's order (spins opposed in half of the Fe–Mn pairs at 2.77 Å, half of the Mn–Mn pairs at 3.91 Å and half of the Fe–Mn pairs at 5.19 Å)", "energy_meV_per_magnetic_atom": -10.2}, {"order": "parallel spins", "energy_meV_per_magnetic_atom": 0}, {"order": "spins opposed in none of the Fe–Mn pairs at 2.77 Å, none of the Mn–Mn pairs at 3.91 Å and all of the Fe–Mn pairs at 5.19 Å", "energy_meV_per_magnetic_atom": 0.3}, {"order": "spins opposed in all of the Fe–Mn pairs at 2.77 Å, none of the Mn–Mn pairs at 3.91 Å and none of the Fe–Mn pairs at 5.19 Å", "energy_meV_per_magnetic_atom": 91}]}, "structure": {"cell": {"a": 3.914, "c": 10.387}, "sites": [["Y", "2a", 0, 0, 0], ["Mn", "2c", 0, 0.5, 0.25], ["Fe", "2d", 0, 0.5, 0.75], ["Si", "4e", 0, 0, 0.3833]], "relaxed_in": "r²SCAN", "starting_structure": "a calculated one from the Open Quantum Materials Database"}, "ground_state": {"method": "r²SCAN", "program": "dft", "energy_above_hull_meV_per_atom": 0}, "notes_on_the_results": {"notes": ["By their coarse meshes of k-points, the list's energies can be several meV off.", "Spins are opposed in half of the Fe–Mn pairs at 2.77 Å and in half of the Fe–Fe pairs at 3.91 Å. The spins form (101) layers 1.8 Å apart, two up and two down.", "This is the lowest state found from 25 collinear starts. The list's distances and energies, per Mn or Fe atom, are from rougher runs with fewer k-points, on one structure close to the final one. With the two compared states relaxed and with the full k-points, this state lies 4.1 meV per Mn or Fe atom below parallel spins. The list leaves out further states, from +23 up.", "In its magnetic order, a distortion strains the crystal by up to 0.9% and shifts atoms by up to 0.05 Å, which is averaged out in the structure that is given."]}}